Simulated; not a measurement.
{"series": "Permittivity and gap: a (001) superlattice of anatase TiO₂ and GeO₂, stress-free", "what_changes": "the number of planes of each", "about": "These values are gathered from the members' own records, and the series may have further members that aren't given here. A pair of members is compared in the methods that have both. The methods disagree on it if two put it in opposite orders, each by more than any stated margin, and it's otherwise too close to tell if one is within that margin. Signs are counted likewise. A percentage is null where the mean size is within the margin. Agreement between methods doesn't show that they're right.", "quantities": [{"quantity": "1000 over the mean static permittivity", "methods_and_checks": [{"for": ["TiO₂ alone"], "about": "DFT in VASP at 0 K, in small ordered cells, from structures that the learned potential PET-MAD proposed. Each functional has its own relaxations. A ferroelectric cell's permittivity is that of one frozen domain. So a dopant or strain that makes it more polar can lower it here, and yet raise it at room temperature, by bringing the Curie point nearer. No such permittivity has a check against measurements. Of the checks against measurements that bear on such cells, r²SCAN+rVV10 passed 1 and missed 2, as the members' records say."}, {"for": ["5 and 1", "3 and 1", "2 and 1", "1 and 1", "2 and 2"], "about": "DFT in VASP at 0 K, in small ordered cells, from structures that the learned potential PET-MAD proposed. Each functional has its own relaxations. A ferroelectric cell's permittivity is that of one frozen domain. So a dopant or strain that makes it more polar can lower it here, and yet raise it at room temperature, by bringing the Curie point nearer. No such permittivity has a check against measurements. Of the checks against measurements that bear on such cells, r²SCAN+rVV10 passed 1 and missed 2, as the members' records say. None was of a superlattice."}], "members": [{"member": "TiO₂ alone", "r²SCAN+rVV10": 21.0, "PBEsol": 19.3, "LDA": 22.4}, {"member": "5 and 1", "r²SCAN+rVV10": 29.8, "PBEsol": 28.0, "LDA": 31.7}, {"member": "3 and 1", "r²SCAN+rVV10": 35.6, "PBEsol": 33.9, "LDA": 37.8}, {"member": "2 and 1", "r²SCAN+rVV10": 43.0, "PBEsol": 43.3, "LDA": 49.0}, {"member": "1 and 1", "r²SCAN+rVV10": 59.5, "PBEsol": 57.7, "LDA": 61.9}, {"member": "2 and 2", "r²SCAN+rVV10": 50.2, "PBEsol": 48.4, "LDA": 55.4}], "agreement": {"margin": 0.6, "all methods": {"on_each_member's_sign": {"agree": 6, "disagree": 0}, "on_each_pair's_order": {"agree": 15, "disagree": 0}}, "PBEsol against r²SCAN+rVV10": {"on_each_member's_sign": {"agree": 6, "disagree": 0}, "on_each_pair's_order": {"agree": 15, "disagree": 0}, "mean_difference": -1.42, "mean_absolute_difference_as_percent_of_the_mean_size": 3.8, "mean_absolute_difference_in_changes_between_members_as_percent_of_their_mean_size": 4.2}, "LDA against r²SCAN+rVV10": {"on_each_member's_sign": {"agree": 6, "disagree": 0}, "on_each_pair's_order": {"agree": 15, "disagree": 0}, "mean_difference": 3.18, "mean_absolute_difference_as_percent_of_the_mean_size": 8.0, "mean_absolute_difference_in_changes_between_members_as_percent_of_their_mean_size": 12.7}}}, {"quantity": "the gap, in eV", "methods_and_checks": [{"for": ["TiO₂ alone"], "about": "DFT in VASP at 0 K, in small ordered cells, from structures that the learned potential PET-MAD proposed. Each functional has its own relaxations, but for the hybrids and any G₀W₀, which are on the r²SCAN+rVV10 structures. Of the checks against measurements that bear on such cells, HSE06 passed 1 and missed none, as the members' records say."}, {"for": ["5 and 1", "3 and 1", "2 and 1", "1 and 1", "2 and 2"], "about": "DFT in VASP at 0 K, in small ordered cells, from structures that the learned potential PET-MAD proposed. Each functional has its own relaxations, but for the hybrids and any G₀W₀, which are on the r²SCAN+rVV10 structures. Of the checks against measurements that bear on such cells, HSE06 passed 1 and missed none, as the members' records say. None was of a superlattice."}], "members": [{"member": "TiO₂ alone", "r²SCAN+rVV10": 2.55, "PBEsol": 2.14, "LDA": 2.11, "HSE06": 3.69, "dielectric-dependent hybrid": 3.5, "G₀W₀": 3.91}, {"member": "5 and 1", "r²SCAN+rVV10": 2.37, "PBEsol": 2.02, "LDA": 1.98, "HSE06": 3.56, "dielectric-dependent hybrid": 3.46}, {"member": "3 and 1", "r²SCAN+rVV10": 2.4, "PBEsol": 2.04, "LDA": 2.0, "HSE06": 3.61, "dielectric-dependent hybrid": 3.55}, {"member": "2 and 1", "r²SCAN+rVV10": 2.59, "PBEsol": 2.36, "LDA": 2.46, "HSE06": 3.82, "dielectric-dependent hybrid": 3.83}, {"member": "1 and 1", "r²SCAN+rVV10": 2.83, "PBEsol": 2.51, "LDA": 2.51, "HSE06": 4.06, "dielectric-dependent hybrid": 4.21}, {"member": "2 and 2", "r²SCAN+rVV10": 2.52, "PBEsol": 2.2, "LDA": 2.33, "HSE06": 3.79, "dielectric-dependent hybrid": 3.93}], "agreement": {"margin": 0.02, "all methods": {"on_each_member's_sign": {"agree": 6, "disagree": 0}, "on_each_pair's_order": {"agree": 11, "disagree": 3, "too_close_to_tell": 1}}, "PBEsol against r²SCAN+rVV10": {"on_each_member's_sign": {"agree": 6, "disagree": 0}, "on_each_pair's_order": {"agree": 13, "disagree": 1, "too_close_to_tell": 1}, "mean_difference": -0.332, "mean_absolute_difference_as_percent_of_the_mean_size": 13.0, "mean_absolute_difference_in_changes_between_members_as_percent_of_their_mean_size": 36.2}, "LDA against r²SCAN+rVV10": {"on_each_member's_sign": {"agree": 6, "disagree": 0}, "on_each_pair's_order": {"agree": 13, "disagree": 1, "too_close_to_tell": 1}, "mean_difference": -0.312, "mean_absolute_difference_as_percent_of_the_mean_size": 12.3, "mean_absolute_difference_in_changes_between_members_as_percent_of_their_mean_size": 77.6}, "HSE06 against r²SCAN+rVV10": {"on_each_member's_sign": {"agree": 6, "disagree": 0}, "on_each_pair's_order": {"agree": 14, "disagree": 1}, "mean_difference": 1.21, "mean_absolute_difference_as_percent_of_the_mean_size": 47.6, "mean_absolute_difference_in_changes_between_members_as_percent_of_their_mean_size": 27.2}, "dielectric-dependent hybrid against r²SCAN+rVV10": {"on_each_member's_sign": {"agree": 6, "disagree": 0}, "on_each_pair's_order": {"agree": 12, "disagree": 3}, "mean_difference": 1.2, "mean_absolute_difference_as_percent_of_the_mean_size": 47.3, "mean_absolute_difference_in_changes_between_members_as_percent_of_their_mean_size": 112.4}}}, {"quantity": "1000 over the static permittivity normal to the layers", "methods_and_checks": ["DFT in VASP at 0 K, in small ordered cells, from structures that the learned potential PET-MAD proposed. Each functional has its own relaxations. A ferroelectric cell's permittivity is that of one frozen domain. So a dopant or strain that makes it more polar can lower it here, and yet raise it at room temperature, by bringing the Curie point nearer. No such permittivity has a check against measurements. Of the checks against measurements that bear on such cells, r²SCAN+rVV10 passed 1 and missed 2, as the members' records say. None was of a superlattice."], "members": [{"member": "5 and 1", "r²SCAN+rVV10": 49.9, "PBEsol": 48.0, "LDA": 50.6}, {"member": "3 and 1", "r²SCAN+rVV10": 57.0, "PBEsol": 54.9, "LDA": 57.5}, {"member": "2 and 1", "r²SCAN+rVV10": 63.6, "PBEsol": 62.9, "LDA": 66.5}, {"member": "1 and 1", "r²SCAN+rVV10": 77.3, "PBEsol": 76.1, "LDA": 78.5}, {"member": "2 and 2", "r²SCAN+rVV10": 78.1, "PBEsol": 75.7, "LDA": 79.0}], "agreement": {"margin": 0.7, "all methods": {"on_each_member's_sign": {"agree": 5, "disagree": 0}, "on_each_pair's_order": {"agree": 9, "disagree": 0, "too_close_to_tell": 1}}, "PBEsol against r²SCAN+rVV10": {"on_each_member's_sign": {"agree": 5, "disagree": 0}, "on_each_pair's_order": {"agree": 9, "disagree": 0, "too_close_to_tell": 1}, "mean_difference": -1.66, "mean_absolute_difference_as_percent_of_the_mean_size": 2.5, "mean_absolute_difference_in_changes_between_members_as_percent_of_their_mean_size": 5.6}, "LDA against r²SCAN+rVV10": {"on_each_member's_sign": {"agree": 5, "disagree": 0}, "on_each_pair's_order": {"agree": 9, "disagree": 0, "too_close_to_tell": 1}, "mean_difference": 1.24, "mean_absolute_difference_as_percent_of_the_mean_size": 1.9, "mean_absolute_difference_in_changes_between_members_as_percent_of_their_mean_size": 6.9}}}, {"quantity": "the permittivity between fields of ±1 MV/cm normal to the layers", "methods_and_checks": ["DFT in VASP at 0 K, in small ordered cells, from structures that the learned potential PET-MAD proposed. Each functional has its own relaxations. Of the checks against measurements that bear on such cells, r²SCAN+rVV10 passed none and missed 1, as the members' records say. None was of a superlattice."], "members": [{"member": "5 and 1", "r²SCAN+rVV10": 20.0, "PBEsol": 20.7, "LDA": 19.8}, {"member": "3 and 1", "r²SCAN+rVV10": 17.7, "PBEsol": 18.2, "LDA": 17.4}, {"member": "2 and 1", "r²SCAN+rVV10": 15.7, "PBEsol": 15.9, "LDA": 15.1}, {"member": "1 and 1", "r²SCAN+rVV10": 12.9, "PBEsol": 13.1, "LDA": 12.7}, {"member": "2 and 2", "r²SCAN+rVV10": 12.8, "PBEsol": 13.2, "LDA": 12.7}], "agreement": {"margin": 0.6, "all methods": {"on_each_member's_sign": {"agree": 5, "disagree": 0}, "on_each_pair's_order": {"agree": 9, "disagree": 0, "too_close_to_tell": 1}}, "PBEsol against r²SCAN+rVV10": {"on_each_member's_sign": {"agree": 5, "disagree": 0}, "on_each_pair's_order": {"agree": 9, "disagree": 0, "too_close_to_tell": 1}, "mean_difference": 0.4, "mean_absolute_difference_as_percent_of_the_mean_size": 2.5, "mean_absolute_difference_in_changes_between_members_as_percent_of_their_mean_size": 6.8}, "LDA against r²SCAN+rVV10": {"on_each_member's_sign": {"agree": 5, "disagree": 0}, "on_each_pair's_order": {"agree": 9, "disagree": 0, "too_close_to_tell": 1}, "mean_difference": -0.28, "mean_absolute_difference_as_percent_of_the_mean_size": 1.8, "mean_absolute_difference_in_changes_between_members_as_percent_of_their_mean_size": 5.7}}}]}